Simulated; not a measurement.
{"series": "Sharp joins with Ta-terminated Ta2Si(110)", "what_changes": "the other conductor, and with it the match of the lattices", "about": "These values are gathered from the members' own records, and the series may have further members that aren't given here. A pair of members is compared in the methods that have both. The methods disagree on it if two put it in opposite orders, each by more than any stated margin, and it's otherwise too close to tell if one is within that margin. Signs are counted likewise. A percentage is null where the mean size is within the margin. Agreement between methods doesn't show that they're right.", "quantities": [{"quantity": "the specific resistance at 300 K, in fΩ m²", "methods_and_checks": ["Landauer transmission at zero bias between perfect leads, by plane-wave DFT, with every method on one structure. The value is 1/G − (1/G₁ + 1/G₂)/2, where G₁ and G₂ are the ballistic conductances of the two leads alone. This method missed its lab check. On sharp joins of 27 pairs of elemental metals, the main method differed from the resistances measured in cold, mostly sputtered multilayers by a factor of 1.8 on average, with 16 too high, and several off by over threefold. A magnet counted by a quarter of the sum of its two spins' resistances. Without the 4 pairs that mix most in those samples the mean factor was 1.6. Where two pairs' measurements differ by over 75%, it ordered them rightly 83% of the time. Through a layer of h-BN it was many orders of magnitude under the one measurement, whose transferred sheet may not have been in clean contact. We found no usable measurement for a conducting liner, a residue or a compound's join."], "members": [{"member": "Cu(111)", "note": "4:1 cells of Cu:Ta2Si, with their closest rows 29° apart and strains of up to 0.2%. Other forms, in r²SCAN: 3.72 (0.02 J/m² higher).", "r²SCAN": 3.0, "PBEsol": 3.25, "LAK": 2.83, "PBEsol+SOC": 4.35}, {"member": "Mo(110)", "note": "10:3 cells of Mo:Ta2Si, with their closest rows 1° apart and strains of up to 2.0%. Other forms, in r²SCAN: 2.71 (0.03 J/m² higher).", "r²SCAN": 2.78, "PBEsol": 2.9, "LAK": 2.67, "PBEsol+SOC": 4.38}, {"member": "Ru(0001)", "note": "13:4 cells of Ru:Ta2Si, with their closest rows 15° apart and strains of up to 1.8%. In r²SCAN, PBEsol, LAK and PBEsol+SOC: a crystal's potential in the slab strays from its bulk's by over 0.15 eV somewhere, so the slab may be too short.", "r²SCAN": 3.35, "PBEsol": 3.43, "LAK": 3.31, "PBEsol+SOC": 4.38}], "agreement": {"margin": 0.02, "all methods": {"on_each_member's_sign": {"agree": 3, "disagree": 0}, "on_each_pair's_order": {"agree": 1, "disagree": 1, "too_close_to_tell": 1}}, "PBEsol against r²SCAN": {"on_each_member's_sign": {"agree": 3, "disagree": 0}, "on_each_pair's_order": {"agree": 3, "disagree": 0}, "mean_difference": 0.15, "mean_absolute_difference_as_percent_of_the_mean_size": 4.9, "mean_absolute_difference_in_changes_between_members_as_percent_of_their_mean_size": 29.8}, "LAK against r²SCAN": {"on_each_member's_sign": {"agree": 3, "disagree": 0}, "on_each_pair's_order": {"agree": 3, "disagree": 0}, "mean_difference": -0.107, "mean_absolute_difference_as_percent_of_the_mean_size": 3.5, "mean_absolute_difference_in_changes_between_members_as_percent_of_their_mean_size": 22.8}, "PBEsol+SOC against r²SCAN": {"on_each_member's_sign": {"agree": 3, "disagree": 0}, "on_each_pair's_order": {"agree": 1, "disagree": 1, "too_close_to_tell": 1}, "mean_difference": 1.33, "mean_absolute_difference_as_percent_of_the_mean_size": 43.6, "mean_absolute_difference_in_changes_between_members_as_percent_of_their_mean_size": 100.0}}}, {"quantity": "the work of adhesion (the least, where several interfaces were parted), in J/m²", "methods_and_checks": ["Plane-wave DFT, at 0 K, with the other methods as single points. Works of adhesion missed our lab check, on 12 similar pairs, nearly all with Cu. Clean cells at 0 K differed from the measurements, most of which were made hot, by 99% of their size on average (10 too high)."], "members": [{"member": "Cu(111)", "note": "4:1 cells of Cu:Ta2Si, with their closest rows 29° apart and strains of up to 0.2%.", "r²SCAN": 2.75, "PBEsol": 2.96, "RPBE": 2.06}, {"member": "Mo(110)", "note": "10:3 cells of Mo:Ta2Si, with their closest rows 1° apart and strains of up to 2.0%.", "r²SCAN": 4.08, "PBEsol": 4.33, "RPBE": 3.52}, {"member": "Ru(0001)", "note": "13:4 cells of Ru:Ta2Si, with their closest rows 15° apart and strains of up to 1.8%.", "r²SCAN": 4.43, "PBEsol": 4.61, "RPBE": 3.7}], "agreement": {"margin": 0.05, "all methods": {"on_each_member's_sign": {"agree": 3, "disagree": 0}, "on_each_pair's_order": {"agree": 3, "disagree": 0}}, "PBEsol against r²SCAN": {"on_each_member's_sign": {"agree": 3, "disagree": 0}, "on_each_pair's_order": {"agree": 3, "disagree": 0}, "mean_difference": 0.213, "mean_absolute_difference_as_percent_of_the_mean_size": 5.7, "mean_absolute_difference_in_changes_between_members_as_percent_of_their_mean_size": 4.2}, "RPBE against r²SCAN": {"on_each_member's_sign": {"agree": 3, "disagree": 0}, "on_each_pair's_order": {"agree": 3, "disagree": 0}, "mean_difference": -0.66, "mean_absolute_difference_as_percent_of_the_mean_size": 17.6, "mean_absolute_difference_in_changes_between_members_as_percent_of_their_mean_size": 10.1}}}]}